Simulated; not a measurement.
{"property": "energy of a planar fault in a random alloy", "host": "GaP", "host_structure": "zinc-blende", "alloy": "Ga(1−x)Al(x)P at x = 0.5", "fault": "intrinsic stacking fault on (1 1 1)", "series": ["The intrinsic stacking fault on (1 1 1) in zinc-blende Ga(1−x)Al(x)P"], "definition": "The energy is the excess over the same cell before it slips, for each unit of area. It's the mean over six planes, each slipped in turn in its three directions, with no atoms changing places, and so with no segregation. The alloy is taken as random, in the host's structure, and needn't be stable so.", "method": "r²SCAN, with plane waves and PAW, in a leaning periodic cell of 144 atoms with no vacuum, and one fault in its 19 Å. The cell is a special quasirandom one of our own making, with as many guests in each plane, annealed so that their pairs, and the changes in those on slipping, are near a random alloy's. Its volume and atoms were relaxed. After each slip the atoms and the cell's height relaxed again. The plane waves faded out smoothly about a cutoff of 360 eV, with Gaussian smearing of 0.02 eV, and energies are taken to zero width. It was relaxed on 2×2×1 k-points, and its energy is on 3×3×2. The DFT code's search for lower electronic states ran on each final structure, and included magnetic ones. HSE06 and PBEsol repeated every slip as single points on r²SCAN's structures, at 300 and 300 eV. The structures were scaled by 0.998 for PBEsol, which brings the pure host to that functional's own volume. HSE06 took the coarser mesh, and its energies add r²SCAN's change from that to the finer one. There is no spin–orbit coupling, and no vibration or temperature. r²SCAN took 3 such cells, from different seeds, and the energy is their mean. The other methods took the first alone, and add r²SCAN's change from that to the mean. The details below are the first's.", "known_errors": "The changes from the pure host missed their check against six measured alloys, of Cu, Ag, Ni and Ge. All fell, as measured, but five fell too far, and the median error was 91% (19 mJ/m²). In Cu that can take the energy below zero, where the measured ones stay positive. The one semiconductor was GeSi, whose measured change is within its own error. Real alloys needn't be random. Denser k-meshes moved three metallic alloys' energies by about 2 mJ/m² or less, which is up to a third of a small one. Six pure metals in this short cell were within 3 mJ/m² of their own records, which is 16% for Ag. Dilute cells from different seeds can be alike, and then understate the error.", "fault_energy_mJ_per_m2": {"r2SCAN": 34.1, "HSE06": 29.0, "PBEsol": 23.8}, "agreement": "The methods agree on the sign. They span 10.3, or 36% of their mean size.", "by_cell_r2SCAN_mJ_per_m2": [34.1, 34.1, 34.1], "by_slip_mJ_per_m2": {"r2SCAN": [34.0, 34.9, 34.2, 34.2, 34.3, 34.4, 35.3, 34.6, 33.6, 33.8, 33.9, 34.2, 33.7, 33.8, 33.5, 33.4, 34.3, 33.8], "HSE06": [29.0, 29.7, 29.1, 29.1, 29.2, 29.3, 30.1, 29.5, 28.7, 28.8, 28.9, 29.2, 28.7, 28.8, 28.6, 28.4, 29.2, 28.8], "PBEsol": [23.7, 24.6, 23.9, 23.9, 24.0, 24.2, 25.1, 24.3, 23.3, 23.4, 23.5, 23.9, 23.3, 23.5, 23.2, 23.0, 24.0, 23.4]}, "standard_deviation_of_single_slips_r2SCAN_mJ_per_m2": 0.5, "at_the_fault_r2SCAN": {"on_the_coarser_mesh_mJ_per_m2": 32.8, "expansion_along_the_normal_ang": 0.028, "bonds_across_a_plane": {"Al–P": {"count": 18.0, "mean_ang": 2.37}, "Ga–P": {"count": 18.0, "mean_ang": 2.368}}}, "before_the_slip_r2SCAN": {"a_ang": 5.466, "a_over_the_host's": 1.0026, "bonds_in_the_cell": {"Al–P": {"count": 144.0, "mean_ang": 2.368}, "Ga–P": {"count": 144.0, "mean_ang": 2.366}}, "mean_bader_charges_e": {"Ga": 0.93, "Al": 2.21, "P": -1.57}, "cell_ang": [[11.596, -6.695, 0.0], [0.0, 13.39, 0.0], [0.0, 0.0, 18.936]], "atoms_ang": ["Ga 1.932 1.121 0.391", "Ga 3.863 4.458 0.393", "Ga 5.799 1.115 0.394", "Al 7.733 4.462 0.394", "Al 9.658 1.110 0.395", "Al -0.003 11.161 0.397", "Al 1.932 7.804 0.397", "Al 3.869 -2.227 0.396", "Al 5.804 7.812 0.393", "Ga 7.732 -2.231 0.394", "Ga 9.662 -5.575 0.394", "Ga 0.000 4.460 0.395", "P 1.933 1.118 2.758", "P 3.866 4.464 2.760", "P 5.801 1.117 2.760", "P 7.731 4.460 2.762", "P 9.659 1.114 2.762", "P -0.003 11.157 2.765", "P 1.931 7.811 2.764", "P 3.868 -2.230 2.763", "P 5.802 7.812 2.761", "P 7.733 -2.232 2.760", "P 9.661 -5.578 2.760", "P -0.003 4.463 2.761", "Al 3.866 2.233 3.548", "Al 5.801 5.579 3.551", "Ga 7.730 2.229 3.554", "Ga 9.659 5.581 3.553", "Al -0.006 8.923 3.555", "Al 1.931 -1.113 3.549", "Al 3.869 8.926 3.552", "Ga 5.806 -1.113 3.548", "Ga 7.733 -4.461 3.550", "Ga 9.661 -1.114 3.549", "Al -0.001 2.230 3.549", "Ga 1.929 5.577 3.548", "P 3.868 2.235 5.917", "P 5.798 5.576 5.917", "P 7.731 2.233 5.918", "P 9.662 5.578 5.918", "P -0.003 8.927 5.921", "P 1.931 -1.114 5.917", "P 3.864 8.927 5.920", "P 5.801 -1.115 5.916", "P 7.732 -4.465 5.917", "P 9.662 -1.117 5.914", "P 0.000 2.228 5.918", "P 1.930 5.578 5.916", "Ga -0.003 -0.004 6.710", "Al 1.932 3.347 6.707", "Al 3.866 0.002 6.706", "Ga 5.802 3.348 6.709", "Ga 7.734 0.004 6.699", "Ga 9.661 3.348 6.704", "Ga -0.005 6.694 6.704", "Al 1.929 10.046 6.711", "Al 3.865 6.693 6.709", "Al 5.799 -3.349 6.705", "Ga 7.731 6.692 6.704", "Al 9.665 -3.350 6.707", "P 0.000 0.000 9.075", "P 1.933 3.348 9.074", "P 3.865 -0.001 9.074", "P 5.797 3.347 9.074", "P 7.728 0.002 9.069", "P 9.664 3.349 9.070", "P 0.002 6.693 9.071", "P 1.932 10.043 9.078", "P 3.864 6.693 9.076", "P 5.798 -3.347 9.073", "P 7.731 6.697 9.071", "P 9.664 -3.346 9.075", "Ga 1.933 1.116 9.862", "Ga 3.865 4.461 9.863", "Al 5.795 1.115 9.863", "Al 7.731 4.465 9.859", "Al 9.664 1.115 9.858", "Ga 0.000 11.160 9.862", "Al 1.932 7.810 9.866", "Ga 3.865 -2.231 9.865", "Ga 5.797 7.810 9.859", "Al 7.731 -2.228 9.864", "Al 9.664 -5.578 9.863", "Ga 0.002 4.464 9.863", "P 1.933 1.119 12.229", "P 3.867 4.461 12.228", "P 5.799 1.117 12.232", "P 7.733 4.458 12.228", "P 9.660 1.116 12.229", "P -0.001 11.158 12.228", "P 1.930 7.811 12.233", "P 3.868 -2.230 12.230", "P 5.799 7.808 12.228", "P 7.731 -2.228 12.231", "P 9.664 -5.582 12.231", "P -0.005 4.466 12.229", "Ga 3.867 2.232 13.017", "Al 5.803 5.574 13.018", "Ga 7.729 2.228 13.024", "Ga 9.662 5.574 13.018", "Ga -0.007 8.927 13.015", "Al 1.935 -1.113 13.014", "Al 3.868 8.928 13.017", "Ga 5.800 -1.112 13.021", "Al 7.731 -4.462 13.019", "Ga 9.659 -1.112 13.022", "Al -0.001 2.235 13.018", "Al 1.930 5.576 13.017", "P 3.864 2.234 15.384", "P 5.801 5.577 15.387", "P 7.727 2.228 15.387", "P 9.662 5.580 15.384", "P 0.000 8.926 15.383", "P 1.932 -1.112 15.384", "P 3.871 8.927 15.387", "P 5.798 -1.116 15.385", "P 7.732 -4.464 15.387", "P 9.660 -1.117 15.387", "P -0.001 2.237 15.387", "P 1.934 5.577 15.385", "Al -0.003 0.007 16.175", "Ga 1.933 3.348 16.178", "Al 3.866 0.004 16.174", "Ga 5.796 3.345 16.174", "Ga 7.727 -0.005 16.171", "Al 9.660 3.346 16.170", "Al -0.001 6.690 16.173", "Al 1.935 10.043 16.173", "Al 3.869 6.692 16.177", "Ga 5.807 -3.345 16.176", "Ga 7.732 6.695 16.174", "Ga 9.660 -3.346 16.179", "P -0.001 0.004 18.542", "P 1.931 3.348 18.542", "P 3.865 0.004 18.541", "P 5.797 3.345 18.542", "P 7.727 -0.003 18.538", "P 9.663 3.344 18.539", "P -0.003 6.691 18.541", "P 1.933 10.042 18.544", "P 3.868 6.692 18.543", "P 5.801 -3.345 18.541", "P 7.734 6.694 18.540", "P 9.663 -3.346 18.544"]}, "run_times": ["r²SCAN relaxation of the perfect crystal, in the DFT code (2 atoms): 7 s on 8 vCPUs (AMD EPYC).", "r²SCAN relaxation and single point of the perfect alloy, in the DFT code, 3 runs (144 atoms): 347 to 1,218 s each on 16 vCPUs (AMD EPYC, AMD EPYC 9755, Intel Xeon).", "r²SCAN relaxation and single point of the alloy, slipped on one plane, in the DFT code, 54 runs (144 atoms): 232 to 977 s each on 16 vCPUs (AMD EPYC, AMD EPYC 9755, Intel Xeon).", "HSE06 single points on r²SCAN's structures, in the DFT code (144 atoms): 4,890 s on 32 vCPUs (AMD EPYC 9755).", "PBEsol search for the perfect crystal's volume, in the DFT code (2 atoms): 5 s on 8 vCPUs (AMD EPYC).", "PBEsol single points on r²SCAN's structures, in the DFT code, 19 runs (144 atoms): 114 to 401 s each on 16 vCPUs (AMD EPYC, AMD EPYC 9755, Intel Xeon, Intel Xeon 6975P-C)."]}